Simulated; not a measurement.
{"formula": "W18O49", "space_group": "P2/m", "property": "relaxed structure and ground state", "method": {"name": "PBE", "program": "dft", "in_general": "The crystal is relaxed with density functional theory in a plane-wave PAW code, using PBE, a GGA functional, with spin. DFT starts from a learned potential's guess (PET-MAD or PET-OMat) where that lies near the starting structure, and from the starting structure too where the guess goes far. A few collinear magnetic orders are tried wherever a moment survives, and the relaxation keeps the starting symmetry unless such an order lowers it. All this is at 0 K, for perfectly ordered crystals, without zero-point energy, spin–orbit coupling, a Hubbard U or long-range dispersion forces.", "caveats": ["This is the oxide that is also written WO₂.₇₂."]}, "values": {"volume_Å3_per_atom": 13.49, "density_g_per_cm3": 7.52, "formation_energy_eV_per_atom": -2.151, "band_gap_eV": 0.0, "magnetic_order": "none"}, "structure": {"cell": {"a": 14.177, "b": 3.813, "c": 17.864, "beta": 110.63}, "sites": [["W", "2m", 0.0239, 0, 0.7758], ["W", "2m", 0.0706, 0, 0.5725], ["W", "2m", 0.1242, 0, 0.0863], ["W", "2m", 0.2009, 0, 0.4132], ["W", "2m", 0.2458, 0, 0.7558], ["W", "2m", 0.2843, 0, 0.9531], ["W", "2m", 0.3529, 0, 0.2783], ["W", "2m", 0.3679, 0, 0.6272], ["W", "2m", 0.494, 0, 0.8579], ["O", "1a", 0, 0, 0], ["O", "2m", 0.0363, 0, 0.15], ["O", "2m", 0.0836, 0, 0.4632], ["O", "2m", 0.0915, 0, 0.3127], ["O", "2m", 0.0974, 0, 0.6939], ["O", "2m", 0.175, 0, 0.841], ["O", "2m", 0.2058, 0, 0.0154], ["O", "2m", 0.2352, 0, 0.1872], ["O", "2m", 0.2246, 0, 0.6362], ["O", "2m", 0.2904, 0, 0.3573], ["O", "2m", 0.3042, 0, 0.5174], ["O", "2m", 0.3546, 0, 0.8685], ["O", "2m", 0.3819, 0, 0.7446], ["O", "2m", 0.4192, 0, 0.1948], ["O", "2m", 0.4116, 0, 0.0361], ["O", "2m", 0.496, 0, 0.3529], ["O", "2n", 0.0318, 0.5, 0.7771], ["O", "2n", 0.073, 0.5, 0.5756], ["O", "2n", 0.1273, 0.5, 0.0865], ["O", "2n", 0.1972, 0.5, 0.4163], ["O", "2n", 0.2458, 0.5, 0.7569], ["O", "2n", 0.2844, 0.5, 0.9489], ["O", "2n", 0.3575, 0.5, 0.2807], ["O", "2n", 0.3648, 0.5, 0.6295], ["O", "2n", 0.4872, 0.5, 0.8604]], "relaxed_in": "PBE", "starting_structure": "a calculated one from the Materials Project", "before_relaxation": {"space_group": "P2/m", "cell": {"a": 14.199, "b": 3.859, "c": 18.287, "beta": 109.71}, "sites": [["W", "2m", 0.0254, 0, 0.7766], ["W", "2m", 0.083, 0, 0.5834], ["W", "2m", 0.1252, 0, 0.0849], ["W", "2m", 0.1921, 0, 0.4176], ["W", "2m", 0.2537, 0, 0.7605], ["W", "2m", 0.2865, 0, 0.9506], ["W", "2m", 0.3449, 0, 0.2797], ["W", "2m", 0.3725, 0, 0.6277], ["W", "2m", 0.4998, 0, 0.8568], ["O", "1a", 0, 0, 0], ["O", "2m", 0.0289, 0, 0.146], ["O", "2m", 0.0738, 0, 0.4687], ["O", "2m", 0.0862, 0, 0.312], ["O", "2m", 0.105, 0, 0.6998], ["O", "2m", 0.1756, 0, 0.8413], ["O", "2m", 0.2067, 0, 0.0231], ["O", "2m", 0.2267, 0, 0.1898], ["O", "2m", 0.2336, 0, 0.6398], ["O", "2m", 0.2896, 0, 0.3589], ["O", "2m", 0.3081, 0, 0.5215], ["O", "2m", 0.3619, 0, 0.8711], ["O", "2m", 0.3891, 0, 0.7455], ["O", "2m", 0.4115, 0, 0.1961], ["O", "2m", 0.4145, 0, 0.0414], ["O", "2m", 0.4882, 0, 0.3512], ["O", "2n", 0.0338, 0.5, 0.7772], ["O", "2n", 0.0812, 0.5, 0.5835], ["O", "2n", 0.1251, 0.5, 0.0878], ["O", "2n", 0.1899, 0.5, 0.4208], ["O", "2n", 0.2527, 0.5, 0.7606], ["O", "2n", 0.2853, 0.5, 0.9495], ["O", "2n", 0.3498, 0.5, 0.2793], ["O", "2n", 0.3721, 0.5, 0.6322], ["O", "2n", 0.4906, 0.5, 0.8563]]}}, "measured": ["Measured at an unlisted temperature: a = 14.028 Å, b = 3.783 Å, c = 17.704 Å and β = 110.59° (Lamire et al., Revue de Chimie Minerale 24, 369, 1987; COD 1001678). The relaxed volume is 2.8% larger. In the measured cell, the relaxed fractional coordinates put every atom within 0.06 Å of its measured place."], "notes_on_the_results": {"notes": ["Relaxed W₁₈O₄₉: space group P2/m, 67 atoms in the primitive cell, 13.49 Å³ per atom, 7.52 g/cm³", "Neighbours: W1, W3, W4, W6, W7, W8 and W9 have 6 O at 1.79 to 2.15 Å [WO₆ octahedron, uneven bonds, angles 70 to 107°]. W2 has 6 O at 1.91 to 2.07 Å and 1 W at 2.66 Å [WO₆ octahedron, angles 70 to 99°]. W5 has 7 O at 1.91 to 2.10 Å [WO₇ pentagonal bipyramid]. O1, O2, O4, O7, O8, O10, O11, O15, O17, O18, O19, O20, O21, O22, O23, O24 and O25 have 2 W at 1.81 to 2.00 Å (158 to 180° apart). O3, O6, O9 and O12 have 3 W at 2.03 to 2.15 Å. O5 and O13 have 3 W at 2.00 to 2.09 Å. O14 has 2 W at 1.79 and 2.02 Å (166° apart). O16 has 2 W at 1.83 and 2.00 Å (152° apart).", "DFT ends in this structure both from the starting structure and from a learned potential's guess.", "Formation energy: −2.151 eV per atom, from bcc W (space group Im-3m) and O₂ molecules.", "Magnetism: no moments. No lower state came from starting with parallel or opposed spins.", "Band gap (PBE): none, so it is a metal. Its Fermi level lies about 1.0 eV above a gap of about 0.8 eV, with 10 electrons between them for every 67 atoms. The density of states at the Fermi level, averaged over about 0.1 eV, is 0.20 per eV per atom."]}, "run_times": {"this_calculation": ["The learned potential PET-MAD, first guess at the structure, which DFT may not use (67 atoms): 29 s on 4 vCPUs (Intel Xeon).", "PBE single point, 24 runs: from 12 s (67 atoms, 24 k-points, light settings) to 3.7 min (134 atoms, 12 k-points, spin-polarised, light settings) on 16 vCPUs, summing to 21 min.", "PBE relaxation, 2 runs (67 atoms): 24 s (21 k-points, 10 steps) and 79 s (54 k-points, 7 steps) on 16 vCPUs (AMD EPYC).", "PBE single point with band energies (67 atoms, 60 k-points, bands at 90 k-points): 97 s on 16 vCPUs (AMD EPYC).", "Together these used 6.6 vCPU-hours."]}}